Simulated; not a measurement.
{"formula": "GaCrF5", "space_group": "Immm", "property": "effective masses", "method": {"name": "r²SCAN+U without spin–orbit coupling or phonons, as the bare bands' conductivity masses, averaged over each edge's carriers at 300 K", "program": "The DFT code and BoltzTraP2 26.3.1"}, "notes": ["A carrier's mass is the harmonic mean over directions.", "The distance to the next band is the least at one k-point, among the states within 0.1 eV of the edge.", "The masses are averaged over magnetic domains.", "The moments are held in their order, which a real crystal may have lost at 300 K. Another order, even of nearly the same energy, can halve or double a heavy mass.", "Values are capped at 50 mₑ. A heavier mass is only rough, and the interpolation's noise can make it far too light.", "These masses can depend strongly on the U, and with the same U two codes differed by a quarter in one of our tests. Real carriers in such a crystal may hop as small polarons, which are left out.", "The remaining notes are on the crystal's structure and ground state.", "In our tests on five chlorides and bromides, the gap in r²SCAN with a U was up to 1.5 eV too narrow. We have tested no fluoride, whose gap may be several eV too narrow.", "r²SCAN+U can choose the wrong magnetic order, or give one to a crystal that really has none."], "caution": "Some of these results are doubtful; see the notes after them.", "values": {"electron_mass_mₑ": 1.5, "electron_masses_by_direction_mₑ": {"along a": 1.5, "along b": 1.5, "along c": 1.6}, "electron_density_of_states_mass_mₑ": 1.4, "effective_density_of_conduction_states_at_300_K_per_cm3": 4.4e+19, "distance_to_the_next_conduction_band_of_its_spin_eV": 1.96, "hole_mass_mₑ": "over 50", "hole_masses_by_direction_mₑ": {"along a": "over 50", "along b": "over 50", "along c": "over 50"}, "hole_density_of_states_mass_mₑ": 39, "effective_density_of_valence_states_at_300_K_per_cm3": 6.1e+21, "distance_to_the_next_valence_band_of_its_spin_eV": 0.72}, "structure": {"cell": {"a": 3.749, "b": 6.281, "c": 7.639}, "sites": [["Ga", "2a", 0, 0, 0], ["Cr", "2c", 0.5, 0.5, 0], ["F", "2b", 0, 0.5, 0.5], ["F", "4g", 0, 0.2997, 0], ["F", "4i", 0, 0, 0.2456]], "relaxed_in": "r²SCAN+U (U = 1 eV on Cr)", "starting_structure": "a calculated one from the Alexandria database"}, "ground_state": {"method": "r²SCAN+U", "program": "dft", "energy_above_hull_meV_per_atom": 60, "magnetic_order": "antiferromagnetic"}, "notes_on_the_results": {"notes": ["Holes: 110 mₑ along a, 290 along b and 3800 along c, with a harmonic mean of 230. Their density-of-states mass, with all bands and valleys, is 38.7 mₑ. At the edge's own wavevector, the next band of its spin lies 0.78 eV lower. Among the states within 0.1 eV of the edge, that vertical distance falls to about 0.72 eV.", "The gap of these bands, 1.86 eV, is well under HSE06's, 3.66, but HSE06 can overstate the gaps of such compounds, so either may be the nearer.", "The magnetic cell is twice as large as the crystal's primitive cell. That folds the bands, so the next band can be the same one, brought from another wavevector."], "on_the_method": {"known_error": "We have no test on magnets or on bands as narrow as its holes', whose masses depend strongly on the functional and the U, and whose real carriers often hop as small polarons."}}, "run_times": {"this_property": ["r²SCAN+U single point with band energies, 6 runs (14 atoms, 250 k-points, spin-polarised): from 9 s (bands at 1 k-point) to 23 s (bands at 320 k-points) on 16 vCPUs (AMD EPYC), summing to 95 s.", "BoltzTraP2, band interpolation and Boltzmann transport (14 atoms, 4 bands, 268 irreducible k-points): 6 s on 4 vCPUs (AMD EPYC).", "Together these used 26 vCPU-minutes."]}}